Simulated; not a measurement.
{"formula": "FeIrO5", "space_group": "P-1", "property": "plasma frequency and Fermi velocity", "method": {"name": "r²SCAN+U (U = 2.5 eV on Fe)", "program": "The DFT code and BoltzTraP2 26.3.1", "known_error": "In our tests on 28 metals, its plasma frequencies missed the measured ones by 13% in the median and were mostly too high, most of all in the magnets Fe and FeSn, at 1.7 and 2.6 times the measured."}, "notes": ["BoltzTraP2 interpolated the bands from 706 irreducible k-points. The sums over the Fermi surface are at 300 K, without spin–orbit coupling. The plasma frequency is Drude's, unscreened. All electrons are taken to have one mean free path λ, which isn't calculated. Correlations that make electrons heavier are left out.", "These figures depend on the U, and this method can leave a real Mott insulator metallic.", "These are the figures of the magnetic order that is given, and can change much with that order.", "The remaining notes are on the crystal's structure and ground state.", "The magnetic orders were compared without spin–orbit coupling, which is strong on Ir, and can change which is lowest.", "r²SCAN+U can choose the wrong magnetic order, or give one to a crystal that really has none."], "caution": "The crystal's structure or ground state is in some doubt; see the notes after the results.", "values": {"plasma_frequency_eV": 1.98, "rms_fermi_velocity_1e5_m_per_s": 2.18, "resistivity_times_mean_free_path_1e-16_ohm_m2": 29.7, "lowest_plasma_frequency_eV": 1.46, "highest_plasma_frequency_eV": 2.32, "resistivity_times_mean_free_path_along_best_axis_1e-16_ohm_m2": 21.7, "resistivity_times_mean_free_path_along_worst_axis_1e-16_ohm_m2": 46.5, "spin_polarisation_of_current_percent": -9}, "structure": {"cell": {"a": 5.017, "b": 5.163, "c": 6.961, "alpha": 108.87, "beta": 96.81, "gamma": 106.89}, "sites": [["Fe", "2i", 0.4787, 0.263, 0.776], ["Ir", "1a", 0, 0, 0], ["Ir", "1g", 0, 0.5, 0.5], ["O", "2i", 0.1533, 0.8574, 0.7546], ["O", "2i", 0.1539, 0.3061, 0.6312], ["O", "2i", 0.2227, 0.875, 0.1462], ["O", "2i", 0.3264, 0.3284, 0.0389], ["O", "2i", 0.3467, 0.661, 0.4403]], "relaxed_in": "r²SCAN+U (U = 2.5 eV on Fe)", "starting_structure": "a calculated one from the Alexandria database"}, "ground_state": {"method": "r²SCAN+U", "program": "dft", "energy_above_hull_meV_per_atom": 175, "magnetic_order": "ferrimagnetic"}, "notes_on_the_results": {"notes": ["The plasma frequency is 2.32 eV at 3° from [11−1], 2.05 at 13° from [1−10] and 1.46 at 19° from [111], with a root mean square of 1.98.", "The resistivity times λ is 21.7 × 10⁻¹⁶ Ω m² at 10° from [11−1], 29.8 at 8° from [1−10] and 46.5 at 14° from [111], with a harmonic mean of 29.7.", "The mean plasma frequency is 1.33 eV for the majority spin and 1.46 eV for the minority spin, which add in squares. In these sums the two spins have 0.16 and 0.20 states per eV and atom, with root-mean-square velocities of 2.19 and 2.17 × 10⁵ m/s. With one relaxation time, the current's spin polarisation is 9%, in favour of the minority spin.", "The remaining notes are on the crystal's structure and ground state.", "The crystal's relaxation moved far from the starting structure.", "The crystal's relaxation began in space group C2/c with 14 atoms in the primitive cell, and didn't keep that symmetry.", "The crystal comes out as a metal with its U, which suits insulators: a U favours moments, and an order of charges or orbitals that would open a gap can be missed."]}, "run_times": {"this_property": ["r²SCAN+U single point with band energies, 4 runs (14 atoms, 600 k-points, spin-polarised): from 45 s (bands at 244 k-points) to 56 s (bands at 320 k-points) on 16 vCPUs (AMD EPYC), summing to 3.4 min.", "BoltzTraP2, band interpolation and Boltzmann transport, 2 runs (14 atoms, 7 bands): 4 s (244 irreducible k-points) and 5 s (706 irreducible k-points) on 4 vCPUs (Intel Xeon).", "Together these used 54 vCPU-minutes."]}}